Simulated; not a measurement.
{"material": "amorphous SiO₂/largely crystalline HfO₂ with an oxide layer of 75% Sc and 25% Ga", "family": "dipole layers between amorphous silica and largely crystalline hafnia", "design": {"dopant": "Ga", "codopant": "Sc", "share": 75}, "added_cations_1e14_per_cm2": {"Ga": 1.81, "Sc": 5.44}, "method": "Learned potentials made this structure. NEP89 quenched the two films, and PET-MAD relaxed them, and then, with every mass set to 25 u, melted the middle of the stack at 5000 K, held it at 3200 K for 4.5 ps, cooled it to 1400 K in 9 ps and then to 100 K, and relaxed it. r²SCAN at 500 eV (PAW, Γ point, dipole correction) then relaxed it for up to 12 steps, towards 0.12 eV/Å. Atoms tagged 0 stayed where the potentials put them, and those tagged 2 moved as one body. The undoped stacks' and crystalline oxides' values were calculated beforehand in the DFT code, with the same PAW files. A threshold shift is the vacuum step of a blank, which is the same stack with a layer of HfO₂, less this stack's.", "check_against_measurements": "This method missed its check: for six elements, differences between mean shifts were 0.32 V off, where 0.25 was allowed and predicting no change gives 0.44. That supports a large change's direction, and not its size. The other quantities are unchecked. No measured shift was compared for Ga. Measured with Sc alone, in other stacks: −0.05 V for a whole film of its oxide, with fixed charge taken out (Adachi et al., ECS Transactions 11(4), 157, 2007).", "limits": "There is no silicon channel, gate metal or fixed charge, and the layer was put at the interface by hand. The potentials have no explicit long-range electrostatics. PET-MAD's energies favour large dipoles more than r²SCAN's do, so it probably exaggerates differences between layers. The slab's free faces can set its gap. The melt's height is fixed by an assumed volume for each oxide, which the added thickness mostly repeats.", "note": "This is one small glass. Its step scatters from glass to glass by 0.6 to 1.2 V, depending on the layer, so only the mean of many is a prediction. A state's shares are as the DFT code divides it among the atoms, and another division would give other shares.", "zero_of_the_shifts": "The blank only adds HfO₂ to HfO₂, which should shift nothing, yet its vacuum step lies 0.26 ± 0.05 V from that of the stack with no layer, for an unknown cause. So the zero of these shifts is unsure by about that much, and those from the blank were mostly more negative than the measured ones. This layer's mean shift is negative from the blank and positive from the stack with no layer, so the calculation doesn't show which way it moves a threshold.", "threshold_shift_of_all_cells_V": {"mean": -0.206, "standard_error": 0.065, "cells": 125, "mean_from_the_stack_with_no_layer": 0.062}, "r2SCAN": {"vacuum_step_hafnia_less_silica_eV": -1.442, "slab_gap_eV": 4.05, "highest_filled_state_shares": {"Si": 0.0, "O": 0.95, "Hf": 0.03, "Sc": 0.02, "Ga": 0.01}, "lowest_empty_state_shares": {"Si": 0.0, "O": 0.39, "Hf": 0.56, "Sc": 0.03, "Ga": 0.02}, "threshold_shift_V": 0.049, "largest_force_left_eV_per_angstrom": 0.093, "dopants": {"Ga": {"effective_coordination_number": 3.92, "oxygen_bond_angstrom": 1.847, "share_of_its_oxygens_on_Si": 0.12, "share_of_its_oxygens_on_Hf": 0.88}, "Sc": {"effective_coordination_number": 4.51, "oxygen_bond_angstrom": 2.061, "share_of_its_oxygens_on_Si": 0.4, "share_of_its_oxygens_on_Hf": 0.6}}, "Si_O_Si_bridges": 44, "oxygens_on_one_Si": 8, "O_O_bonds": 0}, "structure_from_the_learned_potentials": {"cell_angstrom": [10.5, 10.5, 28.0], "elements": "Si O O O O O O O O O Si Si O Si O O O O O Si O O Si Si Si O O Si O O O O O Si Si Si Si O O O Si O Si O O Si O Si O O O O O O O Si Si O O Si O Si Si O O Si O O O O O Si Hf Hf O Hf Hf O O O Hf O Hf O O O O O O O O O O O Hf Hf O O O O O O O O O O O Hf O O O Hf O Hf Hf O Hf O O Hf O Hf Hf O O Hf O O Hf O O Hf Hf O Hf O O O Hf O Hf O O Hf O O O Sc Ga O O O Sc Sc O Ga O O Sc O O O Sc Sc", "tags": "01001000000011111010000110011010001111010101011010101011001001100001111011121212221222222221112211222112122112121211121212221112211121211112122111111111111111111111", "positions_angstrom": [[1.001, 0.464, 6.044], [0.86, 9.215, 9.847], [0.733, 9.462, 5.417], [10.414, 1.648, 5.702], [2.564, 8.327, 11.766], [9.079, 9.995, 8.381], [3.467, 5.588, 7.256], [7.79, 6.24, 5.056], [2.524, 7.428, 5.431], [0.857, 7.606, 7.369], [3.625, 1.691, 6.508], [9.263, 5.832, 5.638], [7.235, 2.664, 14.227], [3.785, 7.705, 12.643], [5.724, 1.635, 12.337], [6.917, 4.097, 12.077], [7.089, 6.639, 11.397], [1.061, 4.887, 7.605], [0.791, 10.224, 12.345], [0.24, 6.236, 7.998], [2.949, 3.075, 6.994], [9.174, 3.035, 7.735], [0.988, 7.881, 5.766], [7.686, 5.186, 11.138], [1.687, 4.134, 10.702], [4.939, 6.402, 5.108], [7.831, 2.153, 5.678], [9.811, 2.381, 10.539], [10.391, 6.456, 9.534], [4.55, 7.909, 7.188], [4.776, 2.063, 9.913], [6.599, 3.22, 7.735], [0.977, 0.293, 7.65], [2.572, 4.368, 7.868], [6.152, 3.066, 13.07], [0.107, 10.33, 8.943], [10.435, 6.306, 11.139], [7.3, 9.025, 10.252], [10.41, 6.859, 5.046], [3.768, 8.269, 14.21], [3.802, 6.824, 6.223], [8.282, 2.415, 9.988], [9.294, 2.764, 6.112], [7.681, 4.778, 9.553], [5.089, 1.95, 5.84], [6.25, 7.883, 10.808], [2.745, 4.23, 9.471], [7.906, 3.385, 8.713], [3.296, 0.971, 12.279], [3.947, 0.714, 7.741], [0.297, 3.58, 10.049], [9.305, 6.053, 7.263], [0.012, 1.061, 9.98], [6.349, 5.993, 7.218], [1.344, 5.559, 11.431], [4.558, 1.129, 11.281], [7.565, 9.588, 8.712], [6.233, 4.165, 5.281], [10.478, 7.754, 11.813], [6.339, 5.727, 5.611], [6.504, 0.295, 8.486], [4.999, 0.697, 8.974], [1.076, 8.931, 11.468], [2.498, 0.951, 5.596], [7.126, 8.416, 7.693], [6.422, 2.822, 6.148], [9.533, 4.225, 5.386], [9.227, 5.338, 11.661], [5.508, 7.29, 9.488], [2.197, 3.311, 11.974], [5.233, 8.246, 12.038], [5.906, 7.376, 7.923], [1.728, 2.968, 18.814], [1.15, 1.537, 16.065], [5.349, 4.559, 17.524], [9.025, 6.962, 22.525], [5.694, 8.336, 18.814], [2.021, 8.216, 20.941], [7.689, 1.728, 18.91], [2.024, 0.242, 21.136], [3.774, 9.628, 21.425], [5.523, 8.216, 20.943], [9.055, 3.263, 18.642], [0.277, 5.812, 22.949], [3.773, 3.006, 22.896], [9.024, 5.49, 21.139], [0.274, 8.252, 22.898], [5.522, 2.966, 20.94], [7.27, 3.004, 22.895], [7.273, 8.255, 22.9], [3.775, 0.565, 22.949], [3.821, 6.949, 18.726], [0.244, 3.18, 17.04], [7.328, 9.492, 19.297], [3.774, 4.377, 21.424], [0.274, 9.627, 21.427], [2.496, 1.466, 17.711], [7.122, 6.912, 18.542], [0.274, 3.004, 22.894], [7.273, 0.565, 22.954], [2.024, 2.967, 20.94], [10.272, 1.337, 14.519], [7.635, 3.422, 16.928], [3.774, 5.815, 22.952], [9.177, 5.609, 17.532], [9.023, 8.217, 20.943], [5.526, 0.241, 21.135], [9.44, 9.582, 15.451], [5.264, 1.521, 17.642], [5.523, 5.491, 21.136], [3.77, 3.795, 19.359], [7.273, 9.627, 21.429], [5.408, 9.008, 16.954], [2.025, 6.962, 22.523], [5.844, 2.964, 18.85], [7.347, 4.298, 19.34], [9.063, 0.157, 18.422], [9.023, 0.24, 21.14], [2.697, 0.401, 15.344], [5.524, 1.712, 22.523], [6.522, 6.549, 15.615], [9.024, 1.713, 22.524], [5.523, 6.962, 22.525], [7.272, 5.816, 22.949], [3.832, 9.538, 19.16], [3.946, 0.034, 16.941], [10.348, 1.663, 18.998], [0.274, 0.565, 22.95], [2.025, 1.714, 22.523], [0.762, 6.884, 18.057], [0.158, 9.18, 19.282], [2.111, 8.247, 18.725], [7.272, 4.378, 21.424], [0.235, 4.271, 19.383], [0.275, 4.378, 21.424], [5.22, 0.601, 15.292], [8.988, 8.61, 17.25], [2.624, 8.775, 16.877], [9.32, 7.43, 18.704], [2.026, 5.492, 21.133], [0.532, 5.214, 16.5], [3.77, 8.256, 22.895], [9.023, 2.966, 20.941], [7.131, 5.458, 17.079], [1.996, 6.018, 15.2], [8.206, 0.509, 16.583], [10.044, 4.571, 14.876], [6.771, 1.673, 16.131], [3.762, 5.248, 18.123], [0.11, 0.092, 16.89], [7.726, 9.091, 14.591], [3.736, 6.101, 12.74], [9.25, 3.048, 14.038], [1.198, 1.538, 12.822], [0.467, 8.491, 14.905], [2.157, 7.929, 15.234], [9.886, 2.431, 12.16], [4.684, 10.272, 10.317], [2.841, 4.624, 13.631], [4.732, 3.502, 13.763], [2.158, 2.713, 14.471], [2.251, 4.495, 17.452], [6.024, 8.363, 15.078], [3.901, 1.539, 14.144]]}, "structure_after_r2SCAN": {"cell_angstrom": [10.5, 10.5, 28.0], "elements": "Si O O O O O O O O O Si Si O Si O O O O O Si O O Si Si Si O O Si O O O O O Si Si Si Si O O O Si O Si O O Si O Si O O O O O O O Si Si O O Si O Si Si O O Si O O O O O Si Hf Hf O Hf Hf O O O Hf O Hf O O O O O O O O O O O Hf Hf O O O O O O O O O O O Hf O O O Hf O Hf Hf O Hf O O Hf O Hf Hf O O Hf O O Hf O O Hf Hf O Hf O O O Hf O Hf O O Hf O O O Sc Ga O O O Sc Sc O Ga O O Sc O O O Sc Sc", "tags": "01001000000011111010000110011010001111010101011010101011001001100001111011121212221222222221112211222112122112121211121212221112211121211112122111111111111111111111", "positions_angstrom": [[1.001, 0.464, 6.044], [0.908, 9.167, 9.812], [0.733, 9.462, 5.417], [10.414, 1.648, 5.702], [2.659, 8.181, 11.685], [9.079, 9.995, 8.381], [3.467, 5.588, 7.256], [7.79, 6.24, 5.056], [2.524, 7.428, 5.431], [0.857, 7.606, 7.369], [3.625, 1.691, 6.508], [9.263, 5.832, 5.638], [7.419, 2.438, 14.045], [3.917, 7.522, 12.485], [5.826, 1.474, 12.236], [6.934, 4.021, 11.974], [7.192, 6.6, 11.396], [1.061, 4.887, 7.605], [0.903, 10.08, 12.338], [0.24, 6.236, 7.998], [2.949, 3.075, 6.994], [9.174, 3.035, 7.735], [0.988, 7.881, 5.766], [7.75, 5.131, 11.117], [1.722, 4.058, 10.677], [4.939, 6.402, 5.108], [7.831, 2.153, 5.678], [9.818, 2.331, 10.592], [10.415, 6.41, 9.538], [4.55, 7.909, 7.188], [4.799, 2.012, 9.892], [6.599, 3.22, 7.735], [0.977, 0.293, 7.65], [2.572, 4.368, 7.868], [6.318, 2.902, 12.955], [0.118, 10.297, 8.949], [10.484, 6.219, 11.139], [7.357, 9.005, 10.24], [10.41, 6.859, 5.046], [4.04, 7.972, 14.07], [3.802, 6.824, 6.223], [8.3, 2.414, 9.994], [9.294, 2.764, 6.112], [7.716, 4.788, 9.52], [5.089, 1.95, 5.84], [6.36, 7.823, 10.769], [2.776, 4.198, 9.453], [7.906, 3.385, 8.713], [3.374, 0.846, 12.193], [3.947, 0.714, 7.741], [0.33, 3.493, 10.051], [9.305, 6.053, 7.263], [0.003, 0.99, 10.029], [6.349, 5.993, 7.218], [1.386, 5.466, 11.419], [4.62, 1.022, 11.208], [7.565, 9.588, 8.712], [6.233, 4.165, 5.281], [10.545, 7.676, 11.788], [6.339, 5.727, 5.611], [6.504, 0.295, 8.486], [5.004, 0.667, 8.938], [1.168, 8.816, 11.42], [2.498, 0.951, 5.596], [7.126, 8.416, 7.693], [6.422, 2.822, 6.148], [9.533, 4.225, 5.386], [9.281, 5.254, 11.646], [5.568, 7.232, 9.487], [2.304, 3.198, 11.891], [5.34, 8.194, 11.97], [5.906, 7.376, 7.923], [2.287, 2.599, 18.528], [1.525, 1.125, 15.882], [5.922, 4.016, 17.169], [9.56, 6.513, 22.229], [6.182, 7.916, 18.48], [2.556, 7.768, 20.644], [8.164, 1.36, 18.504], [2.56, -0.207, 20.839], [4.309, 9.18, 21.128], [6.059, 7.768, 20.646], [9.601, 2.867, 18.304], [0.812, 5.364, 22.652], [4.309, 2.557, 22.6], [9.559, 5.041, 20.843], [0.809, 7.803, 22.601], [6.058, 2.517, 20.643], [7.805, 2.556, 22.599], [7.809, 7.806, 22.604], [4.31, 0.117, 22.653], [4.386, 6.513, 18.356], [0.752, 2.837, 16.792], [7.873, 9.038, 18.997], [4.31, 3.928, 21.128], [0.809, 9.178, 21.131], [2.958, 1.044, 17.487], [7.576, 6.477, 18.212], [0.81, 2.555, 22.597], [7.808, 0.116, 22.658], [2.56, 2.518, 20.643], [10.541, 1.075, 14.438], [8.42, 3.039, 16.386], [4.31, 5.366, 22.655], [9.671, 5.21, 17.341], [9.558, 7.768, 20.646], [6.061, -0.208, 20.839], [9.804, 9.206, 15.099], [5.734, 1.062, 17.449], [6.058, 5.042, 20.84], [4.31, 3.401, 19.062], [7.809, 9.179, 21.133], [5.858, 8.607, 16.633], [2.561, 6.513, 22.226], [6.336, 2.507, 18.619], [7.852, 3.853, 18.994], [9.524, -0.266, 18.085], [9.558, -0.208, 20.844], [3.057, 0.034, 15.129], [6.06, 1.264, 22.227], [6.978, 6.107, 15.332], [9.559, 1.264, 22.228], [6.059, 6.514, 22.229], [7.808, 5.367, 22.653], [4.348, 9.079, 18.91], [4.381, -0.354, 16.665], [10.824, 1.243, 18.637], [0.81, 0.116, 22.654], [2.56, 1.265, 22.226], [1.256, 6.48, 17.782], [0.675, 8.752, 18.99], [2.6, 7.804, 18.476], [7.808, 3.929, 21.128], [0.775, 3.859, 19.097], [0.81, 3.929, 21.127], [5.558, 0.339, 15.06], [9.443, 8.175, 16.921], [3.045, 8.439, 16.667], [9.77, 7.052, 18.408], [2.562, 5.043, 20.836], [1.033, 4.868, 16.308], [4.305, 7.807, 22.598], [9.558, 2.518, 20.644], [7.669, 5.017, 16.76], [2.459, 5.709, 15.039], [8.576, 0.05, 16.276], [10.481, 4.39, 14.698], [7.16, 1.266, 15.89], [4.358, 4.81, 17.755], [0.501, -0.383, 16.595], [8.08, 8.674, 14.278], [3.911, 5.913, 12.469], [9.459, 2.832, 14.277], [1.313, 1.432, 12.714], [0.828, 8.084, 14.637], [2.5, 7.618, 15.066], [9.941, 2.343, 12.206], [4.696, 10.186, 10.23], [3.11, 4.42, 13.472], [4.916, 3.331, 13.679], [2.415, 2.408, 14.358], [2.81, 4.088, 17.153], [6.414, 7.903, 14.753], [4.142, 1.319, 14.005]]}, "run_times": ["melt and quench of 2 cells with the learned potential PET-MAD, 64 runs (164 atoms): 4,152 to 5,146 s each on 4 vCPUs (AMD EPYC).", "r²SCAN relaxation, 127 runs (164 atoms): 97 to 1,127 s each on 16 vCPUs (AMD EPYC, Intel Xeon).", "HSE06 single point, 4 runs (164 atoms): 407 to 981 s each on 16 vCPUs (AMD EPYC, Intel Xeon)."]}